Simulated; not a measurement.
{"formula": "CaTiSiO5", "space_group": "C2/c", "property": "relaxed structure and ground state", "method": {"name": "vdW-DF3-opt2", "program": "VASP 6.6.1", "in_general": "The crystal is relaxed with density functional theory in VASP, a plane-wave PAW code, using vdW-DF3-opt2, a nonlocal van der Waals functional, with spin. DFT starts from a learned potential's guess (PET-MAD or PET-OMat) where that lies near the starting structure, and from the starting structure too where the guess goes far. A few collinear magnetic orders are tried wherever a moment survives, and the relaxation keeps the starting symmetry unless such an order lowers it. All this is at 0 K, for perfectly ordered crystals, without zero-point energy, spin–orbit coupling or a Hubbard U. VASP gives the energies, forces and stresses, and our own optimiser moves the atoms and the cell, with the stress corrected for the finite cutoff."}, "values": {"volume_Å3_per_atom": 11.52, "density_g_per_cm3": 3.53, "formation_energy_eV_per_atom": -3.256, "band_gap_eV": 3.03, "least_direct_gap_eV": 3.13, "magnetic_order": "none"}, "structure": {"cell": {"a": 6.564, "b": 8.716, "c": 7.037, "beta": 113.72}, "sites": [["Ca", "4e", 0, 0.3298, 0.25], ["Ti", "4a", 0, 0, 0], ["Si", "4e", 0, 0.681, 0.25], ["O", "4e", 0, 0.071, 0.25], ["O", "8f", 0.1035, 0.2123, 0.6169], ["O", "8f", 0.1849, 0.4358, 0.9131]], "relaxed_in": "vdW-DF3-opt2", "starting_structure": "a calculated one from the Materials Project", "before_relaxation": {"space_group": "C2/c", "cell": {"a": 6.637, "b": 8.791, "c": 7.118, "beta": 113.81}, "sites": [["Ca", "4e", 0, 0.3293, 0.25], ["Ti", "4a", 0, 0, 0], ["Si", "4e", 0, 0.6809, 0.25], ["O", "4e", 0, 0.0692, 0.25], ["O", "8f", 0.1004, 0.2129, 0.6161], ["O", "8f", 0.1856, 0.4358, 0.9088]]}}, "measured": ["Measured at 298 K, in space group P2_1/c: a = 6.562 Å, b = 8.714 Å, c = 7.068 Å and β = 113.82° (Taylor and Brown, American Mineralogist 61, 435, 1976; COD 9000509). The relaxed volume is 0.3% smaller. The relaxed crystal is more symmetric than the measured one: its cell's shape differs by strains of up to 0.3%, and its atoms are displaced by up to 0.10 Å. The measured crystal has twice as many atoms in its primitive cell."], "notes_on_the_results": {"notes": ["Relaxed CaTiSiO₅: space group C2/c, 16 atoms in the primitive cell, 11.52 Å³ per atom, 3.53 g/cm³", "Neighbours: Ca has 9 O (7 at 2.26 to 2.60 and 2 at 3.20 Å) and 1 Si at 3.06 Å [2 more O at 3.59 Å]. Ti has 6 O (2 at 1.86, 2 at 1.99 and 2 at 2.03 Å) [TiO₆ octahedron]. Si has 4 O at 1.65 Å [SiO₄ tetrahedron, angles 104 to 113°]. O1 has 2 Ti at 1.86 Å (141° apart) and 1 Ca at 2.26 Å. O2 has 1 Si at 1.65 Å, 1 Ti at 2.03 Å (Si–O–Ti 127°) and 2 Ca at 2.41 and 2.60 Å. O3 has 1 Si at 1.65 Å, 1 Ti at 1.99 Å (Si–O–Ti 141°) and 2 Ca at 2.42 and 3.20 Å. The shortest Ti–Si distance is 3.29 Å, Ca–Ti 3.37 Å, Ti–Ti 3.52 Å, Si–Si 3.91 Å and Ca–Ca 3.97 Å.", "Formation energy: −3.256 eV per atom, from fcc Ca (space group Fm-3m), ω-Ti (space group P6/mmm; vdW-DF3-opt2 puts this form 12 meV per atom lower than hcp Ti), Si (space group Fd-3m) and O₂ molecules.", "Magnetism: no moments survive from a start with parallel spins.", "Band gap (vdW-DF3-opt2): 3.03 eV, indirect, from a point near k = (0.37, 0.04, −0.25) to Γ. The least direct gap is 3.13 eV, at a point near k = (0, 0.22, 0). Here k is in the reciprocal axes of the conventional cell."]}, "run_times": {"this_calculation": ["The learned potential PET-MAD, first guess at the structure, which DFT may not use (16 atoms): 13 s on 4 vCPUs (AMD EPYC).", "VASP, vdW-DF3-opt2 single point, 2 runs (16 atoms): 40 s (30 k-points, spin-polarised, light settings) and 95 s (120 k-points) on 32 vCPUs (AMD EPYC).", "The learned potential PET-OMat, finite-difference Hessian to precondition DFT's relaxation (16 atoms): 11 s on 4 vCPUs (AMD EPYC).", "VASP, vdW-DF3-opt2 relaxation (16 atoms, 30 k-points, 3 steps): 1.8 min on 32 vCPUs (Intel Xeon).", "VASP, vdW-DF3-opt2 single point with band energies (16 atoms, 48 k-points, bands at 178 k-points): 2.5 min on 32 vCPUs (AMD EPYC).", "Together these used 3.5 vCPU-hours."]}}